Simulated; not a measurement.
{"formula": "Ba2Lu2O5", "space_group": "Ima2", "property": "Seebeck coefficient against doping and temperature", "of": {"carriers": "holes"}, "method": {"name": "Boltzmann equation at a constant relaxation time, on HSE06's bands with spin–orbit coupling, as our own script fitted them to its levels and r²SCAN's", "program": "The DFT code and BoltzTraP2 26.3.1", "known_error": "In our only tests with gaps over 1 eV in r²SCAN, on three oxides and TiCoSb, whose gaps reach 2.2 eV, it fell short of all 14 measured coefficients, typically by a third. Our checks add no k-points between the lines that a note describes, so a value can occasionally be off by several times what they show, above all where many bands cross near an edge, as in a supercell."}, "notes": ["Each mass is that of one parabolic band with as many holes and the same conductivity or Seebeck coefficient.", "While one sign of carrier conducts, the coefficient depends on how the relaxation time changes with energy, and not on its length. The second set of values has scattering in proportion to the density of states, which in doped crystals missed measurements by more, nearly always falling short, and sometimes had the wrong sign.", "Doping only moves the Fermi level in the static crystal's bands, which is crude at 10²¹ per cm³. Phonon drag and polarons are left out, and whether the crystal can be so doped or so heated isn't calculated.", "The remaining notes are on the crystal's structure and ground state.", "The gap in r²SCAN is typically 20 to 30% too narrow, by our tests."], "caution": "Some of these results are doubtful; see the notes after them.", "values": {"net_doping_per_cm3": [1e+18, 1e+19, 1e+20, 1e+21], "seebeck_coefficient_microvolt_per_K": {"300 K": [541, 343, 152, 52], "600 K": [625, 427, 234, 93], "900 K": [682, 484, 290, 122]}, "seebeck_coefficient_with_scattering_by_density_of_states_microvolt_per_K": {"300 K": [521, 323, 128, 9], "600 K": [584, 386, 190, 35], "900 K": [628, 430, 233, 59]}, "seebeck_coefficient_by_axis_microvolt_per_K": {"a": {"300 K": [null, null, null, null], "600 K": [null, null, null, null], "900 K": [null, null, null, null]}, "b": {"300 K": [544, 346, 155, 61], "600 K": [634, 436, 244, 105], "900 K": [696, 498, 303, 134]}, "c": {"300 K": [540, 342, 150, 43], "600 K": [618, 420, 226, 80], "900 K": [671, 473, 278, 109]}}, "conductivity_over_relaxation_time_1e18_per_ohm_m_s": {"300 K": [0.03, 0.3, 2.8, 20], "600 K": [0.026, 0.26, 2.5, 20], "900 K": [0.022, 0.22, 2.1, 17]}, "conductivity_over_relaxation_time_by_axis_1e18_per_ohm_m_s": {"a": {"300 K": [null, null, null, null], "600 K": [null, null, null, null], "900 K": [null, null, null, null]}, "b": {"300 K": [0.037, 0.37, 3.4, 29], "600 K": [0.032, 0.32, 3.2, 28], "900 K": [0.029, 0.29, 2.9, 26]}, "c": {"300 K": [0.054, 0.53, 5.0, 31], "600 K": [0.044, 0.44, 4.2, 30], "900 K": [0.036, 0.36, 3.5, 26]}}, "fermi_level_below_the_valence_band_top_eV": {"300 K": [-0.11, -0.05, 0.02, 0.21], "600 K": [-0.27, -0.15, -0.02, 0.19], "900 K": [-0.45, -0.27, -0.08, 0.16]}, "conductivity_mass_in_electron_masses": {"300 K": [0.93, 0.94, 1.0, 1.4], "600 K": [1.1, 1.1, 1.1, 1.4], "900 K": [1.3, 1.3, 1.3, 1.6]}, "seebeck_mass_in_electron_masses": {"300 K": [1.4, 1.4, 1.3, 1.8], "600 K": [1.4, 1.4, 1.4, 1.6], "900 K": [1.4, 1.4, 1.5, 1.5]}, "highest_power_factor_over_relaxation_time_1e10_W_per_m_K2_s": {"300 K": 6.5, "600 K": 17, "900 K": 27}, "doping_at_that_power_factor_per_cm3": {"300 K": 8e+19, "600 K": 9e+20, "900 K": 6e+20}, "seebeck_coefficient_at_that_power_factor_microvolt_per_K": {"300 K": 167, "600 K": 97, "900 K": 151}, "with_a_coefficient_of_at_least_100_microvolt_per_K": {"highest_power_factor_over_relaxation_time_1e10_W_per_m_K2_s": {"600 K": 17}, "doping_at_that_power_factor_per_cm3": {"600 K": 8e+20}, "seebeck_coefficient_at_that_power_factor_microvolt_per_K": {"600 K": 100}}, "gap_of_these_bands_eV": 3.75}, "structure": {"cell": {"a": 16.55, "b": 6.312, "c": 6.132}, "sites": [["Ba", "8c", 0.1071, 0.0222, 0], ["Lu", "4a", 0, 0, 0.4933], ["Lu", "4b", 0.25, 0.5691, 0.0316], ["O", "4b", 0.25, 0.6412, 0.3651], ["O", "8c", 0.0113, 0.7456, 0.2461], ["O", "8c", 0.1373, 0.0642, 0.4721]], "relaxed_in": "r²SCAN", "starting_structure": "a calculated one from the Open Quantum Materials Database"}, "ground_state": {"method": "r²SCAN", "program": "dft", "energy_above_hull_meV_per_atom": 36, "magnetic_order": "none"}, "notes_on_the_results": {"notes": ["The bands are r²SCAN's, corrected by a fit to HSE06's own levels at 48 k-points. Near the edges the fit misses a point that is left out of it by about 8 meV, on average.", "The bands have a gap of 3.75 eV, against a gap of 2.50 eV in r²SCAN with spin–orbit coupling.", "Within 0.3 eV of their top, the valence bands have maxima at the zone-boundary point k = (1, 0, 0) (one valley) and at the zone-boundary point k = (1, 0, 0) (one valley, 0.17 eV lower). Here k is in the reciprocal axes of the conventional cell. Valleys with a barrier of under 15 meV between them count as one. Where two bands cross, the interpolation can make the crossing look like a valley.", "The sums count the calculated bands' states within 1.2 eV of the band edges, with BoltzTraP2's limit on the Fermi function's argument (fd._FD_XMAX) set to 60. For the second set, our script finds the mean squared velocity at each energy in bins of 0.005 meV, on up to eight randomly shifted k-meshes.", "BoltzTraP2 interpolated the bands from 232 k-points that symmetry leaves distinct, and misses further points near the edges by about 2 meV. The crystal's lattice planes lie up to 8.3 Å apart, so each k-point near a band edge was put on a line of 16 across the zone, at right angles to those planes. As a check, the sums were repeated with lines of half as many, and with a Fourier series that is smoother from one line to the next, each time with other random shifts. That changes the given tables of Seebeck coefficients and conductivities by 2% or less, with a coefficient's size taken as at least 86 μV/K and at most 500. The values along an axis are null wherever it conducts under 2% as well as the best, since the fit's errors of a few meV can exceed the bands' own dispersion along it.", "The values without an axis are for grains of all orientations side by side. It can conduct under 5% as well along a as it does at best, so the coefficient there is of little use.", "The highest power factor is sought among the dopings of 10¹⁷ to 10²¹ per cm³ that give the coefficient the carriers' own sign, and leave the Fermi level within 0.5 eV of the gap. At 600 K its coefficient is under 100 μV/K in size, so the carriers' own conduction of heat would leave a poor thermoelectric.", "The remaining notes are on the crystal's structure and ground state.", "Another structure of this formula, one built by analogy in space group Pbam, lies 6 meV per atom below the crystal."]}, "run_times": {"this_property": ["r²SCAN+SOC single point with band energies, 5 runs (18 atoms, 32 k-points): from 21 s (bands at 6 k-points) to 79 s (bands at 68 k-points) on 16 vCPUs (AMD EPYC), summing to 3.4 min.", "Gaussian-process model of a hybrid's correction to the bands, 4 runs: 2 s each on 4 vCPUs (AMD EPYC), summing to 8 s.", "HSE06+SOC single point with band energies, 6 runs (18 atoms, 15 k-points, light settings): from 61 s (bands at 6 k-points) to 1.9 min (bands at 9 k-points) on 32 vCPUs (AMD EPYC), summing to 8.8 min.", "r²SCAN+SOC single point with band energies, 2 runs (18 atoms, 32 k-points): 3.3 min (bands at 68 k-points) and 3.4 min (bands at 69 k-points) on 16 vCPUs (Intel Xeon).", "BoltzTraP2, band interpolation and Boltzmann transport, 3 runs (18 atoms, 28 bands): from 61 s to 68 s (both of those: 232 irreducible k-points) on 4 vCPUs (AMD EPYC), summing to 3.3 min.", "BoltzTraP2, band interpolation and search for valleys (18 atoms, 28 bands, 101 irreducible k-points): 4 s on 4 vCPUs (AMD EPYC).", "Together these used 7.7 vCPU-hours."]}}